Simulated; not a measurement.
{"formula": "Ca2FePtO6", "space_group": "P2_1/c", "property": "band gap", "method": {"name": "HSE06, without phonons or spin–orbit coupling", "program": "dft", "known_error": "In our tests on 44 magnetic insulators of 3d metals, HSE06 missed the measured gap, mostly an edge of absorption, by 0.7 eV on average, and was usually too wide."}, "notes": ["Those differ slightly, which adds to the error of any difference between the runs, and can by itself fail a check.", "Whether the gap is direct is judged in the zone of the magnetic cell, which is twice as large as the crystal's primitive cell and folds its bands.", "HSE06 with spin–orbit coupling isn't set up here for magnets.", "Spin–orbit coupling, which is left out, may change this gap.", "The remaining notes are on the crystal's structure and ground state.", "r²SCAN+U can choose the wrong magnetic order, or give one to a crystal that really has none."], "caution": "Some of these results are doubtful; see the notes after them.", "values": {"band_gap_eV": 0.64, "gap_type": "indirect", "least_direct_gap_eV": 0.85, "band_gap_with_spin_orbit_eV": null, "sizes_of_the_largest_moments_within_atomic_spheres_μB": {"Fe": 3.97, "Pt": 0.34, "O": 0.18}}, "structure": {"cell": {"a": 5.378, "b": 5.535, "c": 9.346, "beta": 125.05}, "sites": [["Ca", "4e", 0.2639, 0.0564, 0.75], ["Fe", "2a", 0, 0, 0], ["Pt", "2d", 0.5, 0, 0.5], ["O", "4e", 0.1577, 0.0266, 0.2503], ["O", "4e", 0.2487, 0.703, 0.0483], ["O", "4e", 0.3499, 0.2038, 0.0476]], "relaxed_in": "r²SCAN+U (U = 2.5 eV on Fe)", "starting_structure": "a calculated one from the Alexandria database"}, "ground_state": {"method": "r²SCAN+U", "program": "dft", "energy_above_hull_meV_per_atom": 21, "band_gap_eV": 0.0, "band_gap_with_spin_orbit_eV": 0.0, "magnetic_order": "antiferromagnetic"}, "notes_on_the_results": {"notes": ["HSE06 can hold up moments and open a false gap in a compound of a 4d or 5d metal that is really a metal, as many ruthenates and molybdates are.", "The structure was relaxed as a metal's, since r²SCAN+U leaves it no gap.", "The remaining notes are on the crystal's structure and ground state.", "The crystal comes out as a metal with its U, which suits insulators: a U favours moments, and an order of charges or orbitals that would open a gap can be missed."]}, "run_times": {"this_property": ["HSE06 single point with band energies, 2 runs (40 atoms, 45 k-points, spin-polarised): 5.6 min (bands at 7 k-points) and 7.8 min (bands at 12 k-points) on 32 vCPUs (AMD EPYC).", "PBEsol+U single point, 2 runs (40 atoms, 9 k-points, spin-polarised): 23 to 28 s each on 4 vCPUs (AMD EPYC).", "PBEsol+U search for the lowest filling of the orbitals (40 atoms, 9 k-points, spin-polarised, light settings): 26 s on 4 vCPUs (AMD EPYC).", "HSE06 single point with band energies (40 atoms, 45 k-points, bands at 12 k-points, spin-polarised): 38 min on 32 vCPUs (AMD EPYC).", "Together these used 28 vCPU-hours."]}}